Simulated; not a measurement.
{"formula": "RbZn4(BO3)3", "space_group": "P2/c", "property": "point defect", "of": {"defect": "Rb vacancy"}, "method": {"name": "r²SCAN supercell at one k-point, searched from several starting structures in PBEsol, corrected for its size, and set against HSE06's band edges", "program": "VASP 6.6.1, with our DFT code for the band edges and the permittivity, and pydefect 0.10.1 for the correction", "known_error": "This sort of defect wasn't checked systematically, but donors' levels deeper than 0.1 eV were 0.4 eV from measured ones on average, and anion vacancies' 0.6 eV, and localised holes were up to 0.8 eV too deep; formation energies were 0.5 eV off for Schottky and Frenkel pairs, nearly all in halides, and a like calculation of neutral oxygen vacancies was 0.8 eV off."}, "notes": ["Charges from +1 to −1 were calculated, in a supercell of 68 atoms whose images lie 8.5 Å apart. There, at one mean-value k-point, away from Γ, VASP relaxed five defect structures with PBEsol, and then, with r²SCAN, the best at each charge that the defect held. A relaxation stops, often at its first step in the second functional, once it is predicted to gain under 4 meV more in the first or 8 meV in the second, and that gain is counted. One that runs out of steps may have up to 50 meV left. The size correction (after Kumagai and Oba) uses a static permittivity of 6.7 to 8.2 by axis.", "The remaining notes are on the crystal's structure and ground state.", "The gap in r²SCAN is typically 20 to 30% too narrow, by our tests."], "caution": "Some of these results are doubtful; see the notes after them.", "structure": {"cell": {"a": 6.854, "b": 5, "c": 12.696, "beta": 92.46}, "sites": [["Rb", "2e", 0, 0.2289, 0.25], ["Zn", "4g", 0.209, 0.3348, 0.5609], ["Zn", "4g", 0.487, 0.1494, 0.1246], ["B", "2f", 0.5, 0.6538, 0.25], ["B", "4g", 0.1897, 0.1531, 0.9535], ["O", "2f", 0.5, 0.3773, 0.25], ["O", "4g", 0.0436, 0.2525, 0.8914], ["O", "4g", 0.2628, 0.1057, 0.4381], ["O", "4g", 0.2737, 0.2956, 0.0378], ["O", "4g", 0.4065, 0.2087, 0.669]], "relaxed_in": "r²SCAN", "starting_structure": "a measured one from the Crystallography Open Database"}, "values": {"host_band_gap_eV": 4.76, "stable_charges": [0, -1], "further_charges_may_be_stable": true, "transition_levels": [{"charges": "0/-1", "above_valence_band_eV": 1.26, "below_conduction_band_eV": 3.5, "kind": "hole localised at the defect"}], "formation_energy_with_fermi_level_at_valence_band_top_eV": {"0": 2.2, "-1": 3.46}, "formation_energy_with_fermi_level_in_mid_gap_eV": 1.07, "growth_for_these_energies": {"favours_the_defect": "most", "chemical_potentials_from_elements_at_0_K_eV": {"Rb": -2.75}, "in_equilibrium_with": ["O₂ gas at 1000 K and 1 bar", "solid ZnO from the Materials Project", "solid Rb₂B₄O₇ from the Materials Project", "solid Zn₄B₆O₁₃ from the Materials Project"]}, "opposite_growth": {"chemical_potentials_from_elements_at_0_K_eV": {"Rb": -1.66}, "in_equilibrium_with": ["elemental Zn", "solid ZnO from the Materials Project", "solid Rb₂B₄O₇ from the Materials Project", "solid Zn₄B₆O₁₃ from the Materials Project"], "adds_to_formation_energy_eV": 1.09}, "unpaired_electrons": {"0": 1, "-1": 0}, "capture_of_a_carrier": {"charge_before": 0, "captures": "electron", "zero_phonon_line_eV": 3.5, "relaxation_energy_eV": 0.99, "mean_phonon_energy_meV": 96, "huang_rhys_factor": null, "classical_barrier_to_nonradiative_capture_eV": 1.61, "emission_peak_if_radiative_eV": 2.52, "emission_width_at_300_K_eV": 0.74}}, "ground_state": {"method": "r²SCAN", "program": "our DFT code", "energy_above_hull_meV_per_atom": 4, "magnetic_order": "none"}, "notes_on_the_results": {"notes": ["Aligned by the mean electrostatic potential, HSE06's valence-band top lies 0.91 eV below r²SCAN's, and its conduction-band bottom 0.41 eV above r²SCAN's, whose gap is 3.44 eV with the supercell's settings. Unless it is said below, a deep level stays put while those edges move, so its depth changes by that edge's shift.", "At the level (0/−1) the hole is localised on a single O (one with 1 B, 1 Rb and 1 Zn neighbours). Its energy is taken from the orbital that it empties, in the distorted cell with that orbital filled, since r²SCAN would spread it out, and moves with the valence-band top from r²SCAN to HSE06. It isn't known whether the defect can turn positive, since no starting structure put a second hole into the first one's distortion.", "At a charge of −1, its 10 nearest O (at first 2.99 to 3.51 Å away) move about 0.1 Å outwards, its 2 nearest B (at first 3.42 Å away) move about 0.05 Å outwards, and its 2 nearest Zn (at first 3.59 Å away) move about 0.05 Å inwards. At a charge of 0 the defect has the localised hole. 71% of its orbital is on one O, with 17% in all on two more O nearby. The first O's bond to B, of 1.34 Å, lengthens by 0.05 Å, its bond to Zn, of 1.89 Å, lengthens by 0.13 Å, and its bond to Rb, of 3.02 Å, lengthens by 0.24 Å.", "These energies put the crystal 4 meV per atom above its competing phases of other formulas, which is within the functional's error, so it is taken as level with them, which narrows the chemical potentials' range or fixes them.", "At a charge of 0 the defect can capture an electron from the conduction-band bottom, which frees 3.50 eV. The atoms then move, by 2.9 amu^½ Å in mass-weighted distance, and give 0.99 eV to phonons, so the emission peaks at 2.52 eV. Of that relaxation, 0.33 eV is the correction for the cell's size, mostly for the ions' polarisation beyond it. The motion and its forces are only those within the cell. By the forces that set off that motion, the phonons' mean energy is 96 meV, and so the Huang–Rhys factor is 10. That makes the band 0.72 eV wide at half its height in the cold, and 0.74 eV at 300 K. The two states' parabolas cross 1.6 eV up, which is the classical barrier to capture without light. Any error in HSE06's gap passes into these energies. Stiff modes rule the phonons' mean energy, and far softer ones the atoms' motion, so that Huang–Rhys factor can't be trusted. In our tests in GaN, this method's emission peaks were 0.15 to 0.9 eV too low.", "By this method a hole also traps itself in the perfect crystal, by 0.70 eV, so no more than the rest of its depth binds it to the defect.", "O₂ is taken as no richer than at 1000 K and 1 bar, and all else is at 0 K. With the Fermi level less than 1.31 eV below the conduction-band bottom its energy is below zero, so it would form until it had pushed the Fermi level back.", "HSE06 often makes so wide a gap too narrow, by a few tenths of an eV or, in the widest, by over 2 eV, so levels may lie further from one edge or both than is given, and one just inside the true gap may be missed. The edges' error also passes into the formation energies of charged states, and of those with a shallow or localised carrier."]}, "run_times": {"this_property": ["Our DFT code, r²SCAN single point (34 atoms, 24 k-points): 45 s on 4 vCPUs (Intel Xeon).", "Our DFT code, HSE06 single point with band energies (34 atoms, 18 k-points, bands at 1 k-point): 2.6 min on 16 vCPUs (Intel Xeon).", "Our DFT code, r²SCAN single point with band energies (34 atoms, 50 k-points, bands at 4 k-points): 18 s on 16 vCPUs (Intel Xeon).", "Our DFT code, r²SCAN DFPT Γ-point phonons, permittivity and Born charges with their ground state (34 atoms, 24 k-points, further k-points of its own for the field's response): 3.3 min on 16 vCPUs (Intel Xeon).", "pydefect, finite-size charge corrections, 13 runs: 2 to 5 s each on 4 vCPUs (AMD EPYC), summing to 36 s.", "Its runs, timed or not, include those on the perfect crystal, and any on an element, but not those behind its hull of competing phases."]}}